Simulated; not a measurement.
{"formula": "TbErI6", "space_group": "C2", "property": "effective masses", "method": {"name": "r²SCAN+rVV10 without spin–orbit coupling or phonons, as the bare bands' conductivity masses, averaged over each edge's carriers at 300 K", "program": "Our DFT code and BoltzTraP2 26.3.1", "known_error": "We have no test with 4f electrons in the core, and in our tests against HSE06 with spin–orbit coupling, r²SCAN's mean masses were 8% off for the electrons of 12 semiconductors and 13% off for the holes of nine, which were mostly too light."}, "notes": ["The layers lie in the ab plane.", "A carrier's mass is the harmonic mean over directions.", "The distance to the next band is the least at one k-point, among the states within 0.1 eV of the edge.", "Spin–orbit coupling on its heavy atoms can change the masses markedly.", "Real 4f levels, which are left out, can lie within the gap, and then take the place of a band edge.", "Coordinates of k are in the reciprocal axes of the conventional cell.", "The remaining notes are on the crystal's structure and ground state.", "Tb and Er are calculated as trivalent, with their 4f electrons held in the core, so those moments and levels are left out. Their PAW files are pslibrary's, regenerated with an added f projector that was set by agreement with VASP.", "The gap in r²SCAN+rVV10 is usually too narrow, but the 4f levels that are left out, above all Pr's and Tb's, can really lie inside a wide gap, and make the real one narrower still.", "With spin–orbit coupling a gap in r²SCAN+rVV10 is usually too narrow, so it needn't be nearer the real one than the gap without.", "The ground state's values with spin–orbit coupling are our DFT code's without it, plus the changes that VASP finds in r²SCAN, since our DFT code can't add it with our PAW files that hold 4f electrons in the core."], "caution": "The crystal's structure or ground state is in some doubt; see the notes after the results.", "structure": {"cell": {"a": 7.47, "b": 12.926, "c": 7.413, "beta": 109.56}, "sites": [["Tb", "2a", 0, 0, 0], ["Er", "2a", 0, 0.3331, 0], ["I", "4c", 0.2393, 0.1683, 0.2526], ["I", "4c", 0.244, 0.3364, 0.7516], ["I", "4c", 0.2492, 0.9946, 0.7509]], "relaxed_in": "r²SCAN+rVV10", "starting_structure": "a calculated one from the Open Quantum Materials Database"}, "values": {"electron_mass_mₑ": 0.79, "electron_masses_by_direction_mₑ": {"along b": 0.58, "at 10° from [101]": 0.72, "at 10° from [10−1]": 1.5}, "electron_mass_within_layers_mₑ": 0.72, "electron_density_of_states_mass_mₑ": 1.0, "effective_density_of_conduction_states_at_300_K_per_cm3": 2.6e+19, "conduction_bottom_at": "zone-boundary point k = (0, 1, 0)", "distance_to_the_next_conduction_band_eV": 0.21, "hole_mass_mₑ": 1.3, "hole_masses_by_direction_mₑ": {"at 13° from the normal to the ab plane": 0.65, "at 13° from a": 1.8, "along b": 3.9}, "hole_mass_within_layers_mₑ": 2.3, "hole_density_of_states_mass_mₑ": 2.3, "effective_density_of_valence_states_at_300_K_per_cm3": 9e+19, "valence_top_at": "zone-boundary point k = (0, 1, 0)", "distance_to_the_next_valence_band_eV": 0.0}, "ground_state": {"method": "r²SCAN+rVV10", "program": "our DFT code", "energy_above_hull_meV_per_atom": 3, "magnetic_order_without_4f_moments": "none"}, "notes_on_the_results": {"notes": ["The remaining notes are on the crystal's structure and ground state.", "The ground state's band edges weren't searched for again with spin–orbit coupling, so its gap with that may be too wide."]}, "run_times": {"this_property": ["Our DFT code, r²SCAN+rVV10 single point with band energies, 5 runs (8 atoms, 3×3×3 k-mesh): from 13 s (bands at 55 k-points) to 59 s (bands at 320 k-points) on 16 vCPUs, summing to 2.3 min.", "Our DFT code, r²SCAN+rVV10 single point with band energies (8 atoms, 3×3×3 k-mesh, bands at 35 k-points): 43 s on 4 vCPUs (Intel Xeon).", "BoltzTraP2, band interpolation and Boltzmann transport (8 atoms, 8 bands, 603 irreducible k-points): 31 s on 4 vCPUs (Intel Xeon).", "Together these used 41 vCPU-minutes."]}}